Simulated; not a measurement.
{"formula": "La2CoIrN", "space_group": "P4/mmm", "property": "optical response and colour of a metal", "method": {"name": "r²SCAN", "program": "dft", "known_error": "In our tests on 21 metals, its reflectance near 633 nm missed the measured one by 4 percentage points in the median, but by 19 to 28 in copper, TiN and AuAl₂, and in an earlier test by 38 in VN."}, "notes": ["The spectrum is that of independent particles, without local fields or spin–orbit coupling. The free electrons' damping isn't calculated, but taken as 0.1 eV. The transitions between bands are smeared by 0.1 eV, and their lifetimes, which would smooth peaks and dips, are left out.", "A reflectance is a flat surface's at normal incidence, and the colour is that of its mirror reflection in daylight. They and ε are means over polarisations. The film is free-standing and has that mean ε, and the sunlight is AM1.5G. The sphere is far smaller than the wavelength, and a value for a range is a mean over photon energy.", "These are the figures of the magnetic order that is given, and can change much with that order. The plasma energy and colour can be far off if the moments are false. r²SCAN misplaces the f levels of La, so the transitions from or to them are unreliable.", "The lowest plasmon is taken as the first energy at which ε₁ rises through zero with an ε₂ under 2, or under 5 if that zero is sharp. The strongest peak of energy loss can lie far higher. Over 8 eV ε₁ often grazes zero, so the plasmon can be many eV wide, and another zero could have counted. Its energy hasn't been tested against measurement.", "The remaining notes are on the crystal's structure and ground state.", "r²SCAN can give a metal moments that are too large, or that the real one lacks, and can choose the wrong order.", "r²SCAN puts the magnetic metals Cr, Fe and Co too low in energy beside many of their compounds, so this crystal's energy above the hull may be too high."], "structure": {"cell": {"a": 5.149, "c": 3.658}, "sites": [["La", "2e", 0, 0.5, 0.5], ["Co", "1a", 0, 0, 0], ["Ir", "1c", 0.5, 0.5, 0], ["N", "1b", 0, 0, 0.5]], "relaxed_in": "r²SCAN", "starting_structure": "a calculated one from the Alexandria database"}, "values": {"unscreened_plasma_energy_of_free_electrons_eV": 3.02, "least_unscreened_plasma_energy_over_polarisations_eV": 2.04, "polarisation_of_plasmon_and_onset": "along c", "lowest_plasmon_eV": 11.09, "interband_onset_eV": null, "reflectance_percent": {"450 nm": 51, "550 nm": 56, "633 nm": 56, "650 nm": 55}, "permittivity_at_633_nm": {"ε1": 1.2, "ε2": 24}, "interband_ε2": {"0.5 eV": 32, "0.75 eV": 38, "1 eV": 36, "1.25 eV": 28, "1.5 eV": 21, "2 eV": 23, "3 eV": 11, "5 eV": 7.9}, "colour_CIELAB": {"L*": 79, "a*": -2, "b*": 4, "C*": 5}, "sunlight_absorbed_by_an_opaque_piece_percent": 45, "daylight_through_a_10_nm_film_percent": 22, "width_of_hyperbolic_range_eV": 0.0, "absorption_of_a_small_sphere_in_water_um2_per_um3": {"400 to 700 nm": 17, "700 to 1350 nm": 5.0}, "mean_interband_ε2_from_800_to_2500_nm": 31}, "ground_state": {"method": "r²SCAN", "program": "dft", "energy_above_hull_meV_per_atom": 177, "magnetic_order": "antiferromagnetic"}, "notes_on_the_results": {"notes": ["The free electrons' plasma energy is 3.02 eV (2.0 across c and 4.4 along c). The plasmon is given for light polarised along c, where the crystal conducts best. That polarisation's ε₁ first rises through zero at 1.02 eV, but with an ε₂ of 26 that is too damped to count as a plasmon. The lowest zero that is sharp, or has little loss, is the plasmon at 11.09 eV.", "Up to 8 eV, the mean ε₂ of the transitions between bands has local peaks of 44 at 0.8 eV and 5.9 at 7.3 eV. For light polarised along c, the ε₂ of the transitions between bands is already over 1 at 0.3 eV, the lowest energy that is looked at, so no onset is given. A clear window, in which it stays under 1 just above the plasmon, is looked for only where the plasmon lies under 5 eV.", "At 633 nm, depending on the polarisation, it reflects 58% across c and 51% along c, a contrast of 7 points.", "The absorption of a small sphere of it in water has no strong, clear peak between 0.5 and 5 eV, but rises to 59 μm² per μm³ by 5 eV. The sphere's plasmon needs ε₁ near −3.5 and a small ε₂.", "From 3.32 eV to 4.27 eV, ε₁ is negative for one polarisation and positive for another, and that is the widest of several such stretches. But to count as hyperbolic it has to be larger in size than ε₂ in both, and no such range is 0.05 eV wide. Within that stretch it comes nearest at 3.85 eV, where ε is 1.9 + 9.5i across c and −2.2 + 11i along c."]}, "run_times": {"this_property": ["r²SCAN single point with independent-particle optics (10 atoms, 448 k-points, 112-point k-mesh for the optics, 188 bands, k·p interpolation between the k-points, spin-polarised): 82 s on 16 vCPUs (Intel Xeon)."]}}